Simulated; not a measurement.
{"material": "amorphous Sn₆₃Zn₂₀Al₁₇ oxide", "nominal_atomic_percent": {"Al": 6.26, "O": 63.17, "Sn": 23.2, "Zn": 7.37}, "how_its_cells_were_made": "The learned potential PET-MAD-S 1.6 cooled 6 melts of about 99 atoms (starting temperature 3400 to 3600 K) at 74 to 79 K/ps, with its pressure corrected to DFT's, to 45% of their starting temperature, and then to 300 K in a few ps. VASP, in r²SCAN+rVV10 without spin, then relaxed each glass's atoms and volume at 0 K. Springs kept the hot anions from pairing. So fast a quench leaves more disorder than a real glass has, and the composition may really crystallise or unmix.", "cell": "Number 4 of 6. One cell's values scatter about the glass's.", "atoms_in_the_cell": {"Al": 6, "O": 62, "Sn": 23, "Zn": 7}, "structure": {"method": "A learned potential's quench, last relaxed in r²SCAN+rVV10 by our DFT code.", "cubic_cell_side_angstrom": 10.641, "positions_angstrom": {"Al": [[8.56, 1.11, 5.87], [9.02, 4.42, 9.68], [4.42, 6.15, 4.83], [0.59, 4.47, 1.95], [5.01, 8.98, 5.46], [3.48, 1.23, 4.99]], "O": [[8.77, 2.91, 0.02], [2.31, 1.05, 8.32], [3.1, 3.67, 9.58], [2.03, 5.28, 1.37], [7.34, 7.12, 1.49], [9.75, 0.82, 7.16], [8.74, 3.25, 2.58], [0.35, 8.6, 4.13], [9.18, 2.64, 5.36], [7.83, 10.34, 2.13], [4.9, 1.3, 8.51], [9.42, 0.49, 0.05], [8.64, 7.16, 10.02], [10.3, 0.72, 2.97], [9.79, 5.38, 8.36], [5.5, 3.78, 8.6], [2.68, 6.68, 8.39], [5.85, 6.36, 8.28], [1.05, 3.58, 6.6], [6.07, 6.58, 5.24], [10.08, 5.02, 0.51], [1.47, 0.02, 0.1], [0.88, 2.65, 1.29], [0.65, 7.84, 9.71], [5.43, 9.3, 7.18], [9.38, 9.35, 8.65], [5.25, 10.35, 1.75], [7.28, 0.43, 9.11], [5.0, 4.0, 1.32], [0.22, 2.38, 8.94], [6.91, 4.96, 3.06], [0.17, 7.53, 6.61], [3.71, 7.77, 5.26], [6.38, 1.98, 0.53], [6.61, 4.04, 5.97], [2.29, 10.42, 2.73], [3.46, 1.49, 0.46], [2.79, 8.1, 1.38], [1.06, 3.59, 3.61], [10.36, 5.91, 2.81], [3.34, 2.05, 3.46], [7.36, 4.96, 10.44], [8.25, 10.51, 4.69], [8.0, 7.66, 7.26], [3.79, 4.73, 3.89], [4.68, 0.01, 4.91], [6.41, 2.18, 3.65], [4.52, 6.29, 10.49], [2.51, 9.36, 7.03], [6.97, 1.12, 6.54], [8.95, 5.36, 5.4], [8.63, 7.71, 3.78], [8.42, 3.33, 8.2], [3.69, 5.32, 6.39], [4.77, 6.82, 3.0], [6.46, 8.78, 9.91], [1.71, 1.1, 5.25], [10.12, 8.63, 1.52], [6.16, 8.88, 4.11], [1.54, 6.08, 5.07], [3.93, 2.55, 6.06], [3.73, 9.32, 9.88]], "Sn": [[2.2, 7.44, 6.58], [6.75, 7.06, 3.41], [9.36, 6.75, 1.23], [6.34, 0.15, 3.45], [7.27, 9.32, 8.16], [8.89, 1.59, 9.06], [3.82, 10.28, 8.18], [10.51, 9.55, 10.36], [7.89, 3.76, 4.38], [4.81, 2.62, 10.15], [9.36, 9.61, 3.28], [5.74, 2.55, 7.0], [3.38, 10.12, 1.07], [2.31, 4.17, 5.18], [0.93, 1.63, 7.04], [1.41, 1.61, 3.09], [7.21, 3.65, 1.32], [9.78, 7.36, 8.32], [1.75, 2.04, 10.15], [4.11, 5.29, 8.48], [3.85, 5.71, 1.67], [10.24, 6.74, 4.69], [6.55, 6.82, 10.17]], "Zn": [[6.81, 10.48, 0.4], [1.62, 8.55, 2.77], [4.82, 3.18, 3.14], [9.52, 1.77, 1.51], [2.58, 7.65, 10.09], [7.05, 5.93, 6.76], [9.68, 4.11, 6.83]]}}, "density": {"method": "The volume that VASP's r²SCAN+rVV10 gave after the learned potential's quench.", "known_error": "It was 4% from the measured density (root mean square) in 45 oxide glasses and dense films.", "g_per_cm3": 5.98}, "thermal_conductivity": {"method": "Calculated by the harmonic theory of Allen and Feldman, in r²SCAN+rVV10 without spin, by our plane-wave PAW DFT code. That relaxed the cell's atoms again at its volume, to 0.003 eV/Å, and found its force constants by perturbation theory, at 500 eV and Γ. They were interpolated to 4×4×4 wavevectors, with the long-ranged forces of the Born charges. A mode's diffusivity sums its couplings to the others by the heat flux, and we gave that sum's delta function a Gaussian's standard deviation of 1.2 meV, which is four spacings of the lower half of the modes. The modes have Bose–Einstein statistics, and the structure is frozen at every temperature. Anharmonicity, the long free paths of sound waves, any electrons' heat and a film's interfaces are left out.", "known_error": "It usually reads low, and it failed its check on films. For about 55 bulk oxide glasses at room temperature, it gave a median 0.8 of the measured value, and 0.65 to 1.1 for eight in ten. About a quarter of those were measured as diffusivities, which we multiplied by our own heat capacities. For 19 oxide and nitride films the median was 0.8 too, but that range was 0.5 to 1.6, and it predicted the changes between one laboratory's films no better than assuming none. In–Zn and In–Ga–Zn oxides read 0.45 to 0.75, and no oxide of Hf or Zr could be checked. Other temperatures are nearly unchecked, and the cold values can be much lower still, as Si₃N₄'s was at 100 K.", "at_300_k_w_per_m_k": 0.822, "along_x_y_and_z_at_300_k_w_per_m_k": [0.791, 0.851, 0.824], "by_temperature_w_per_m_k": {"100 K": 0.435, "150 K": 0.587, "200 K": 0.694, "250 K": 0.769, "300 K": 0.822, "400 K": 0.888, "500 K": 0.925, "600 K": 0.947}}, "dielectric_response": {"method": "Perturbation theory in r²SCAN+rVV10 by our DFT code, on a shifted 2×2×2 mesh, with the ions' part from the harmonic modes at Γ. One soft mode can dominate that part in a cell.", "known_error": "These weren't themselves checked against measurements. In 356 oxide cells both constants were a median 2% above those of a method in VASP, whose static constant erred by about 25% against measured oxides. That one was 1.6 to 1.8 times too high for five of nine films with much La or Zr, and only 0.4 to 0.6 of the four highest measured constants, those of Nb₂O₅, SrTa₂O₆, LaLuO₃ and a bismuth borate.", "electronic_dielectric_constant": 4.05, "static_dielectric_constant": 15.1, "mean_born_charges_e": {"Al": 2.9, "O": -2.03, "Sn": 4.03, "Zn": 2.22}}, "run_times": ["r²SCAN+rVV10 relaxation, perturbation theory with a field and Allen–Feldman sums in our DFT code (98 atoms): 507 s on 16 vCPUs (AMD EPYC)."]}